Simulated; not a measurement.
{"subject": "Segregation of H to the coincidence interface of Rh(111) with bcc Ta(110)", "series": ["Guests at the coincidence interface of Rh(111) with bcc Ta(110), in which the guest changes", "H at the interfaces of Rh (fcc), in which the other material or the faces that meet changes"], "method": "Plane-wave PAW r²SCAN, at a cutoff of 510 eV, with no spin–orbit coupling, zero-point energy or entropy. The periodic cell has 124 sites and one guest for every 0.75 nm² of the interface, 8.1 Å from its images. Its size is fixed, and its second interface, whose atoms are held, is 15.5 Å away across the Rh. The learned potential PET-MAD proposed forms at the interface from 72 starts. r²SCAN relaxed 15 of those forms, mostly the likeliest to be lowest. The perfect crystal, in a cell of 108 sites, was searched likewise. The starts had the guest both on sites and in holes, and an atom that it replaces goes to the perfect crystal. A guest beside a vacancy wasn't tried, and a large one may lie lower there. Nor was it tried on the sites of the Ta or inside that, where it may lie lower. Relaxations ran to 0.015 eV/Å, looser than the program's default, on 5 k-points with a Gaussian smearing of 0.25 eV. Each energy is a single point on 32 k-points, at a smearing of 0.15 eV, with a search for lower electronic states, extrapolated to no smearing. In those the program solves a few k-points and interpolates to the rest, which isn't its default, and the search's trials take a coarser mesh. The other cells' meshes are about as dense. The other methods are such single points on r²SCAN's lowest structures, scaled to their own volume of Rh: PBEsol (480 eV, lengths × 0.9943) and RPBE (480 eV, lengths × 1.0142). Neighbours are an element's atoms up to 1.25 times as far as its nearest. A segregation energy is a form's energy less that of the guest's lowest form in the perfect crystal, so a negative one means that the interface binds it. Whether the guest would dissolve or precipitate isn't tested.", "known_errors": "In our tests on 6 cases at interfaces, twice the area moved the lowest segregation energy by 0.04 eV on average (8% of the mean size, and at most 0.11 eV), and the change in the work of separation by 0.07 eV on average (8% of the mean size, and at most 0.18 eV). Harder searches on other potentials found a form over 0.05 eV lower, in the bulk or at the interface, in none of 20 random cases, and on the faces in 4 of 20. None of those tests had a compound wire or SiO2. ", "lab_check": "Too few measurements could be compared to pass or fail our segregation energies at interfaces. Against the only one, a loosely measured enthalpy at Al's interface with Al₂O₃, r²SCAN bound the guest too weakly, by 57% of the measured size.", "clean_interface": {"method": "r²SCAN", "surface_cells_of_wire_and_partner": [6, 5], "angle_between_their_shortest_lattice_vectors_deg": 19.5, "wire_strain_percent": 0, "partner_principal_strains_percent": [-0.4, -2.4], "wire_thickness_A": 15.5, "partner_thickness_A": 9.3, "wire_atoms_in_a_full_layer": 12, "wire_atoms_added_at_the_interface": 0, "wires_outer_layers": [{"atoms": 12, "spacing_from_the_partners_first_layer_A": 2.26}], "pairs_across_the_interface": {"Rh-Ta": {"shortest_A": 2.46, "within_3.74_A": {"pairs_per_nm2": 56.0, "mean_A": 2.99}}}, "work_of_separation_J_m2": 5.4, "work_of_parting_one_layer_within_the_wire_J_m2": 3.47, "found_by": "learned potentials' searches over translations and the number of the wire's atoms, with the lowest forms relaxed in r²SCAN. The orientation and termination were chosen, and the interface was kept sharp."}, "in_the_perfect_crystal": [{"form": "interstitial", "r²SCAN": {"nearest_site_of_the_clean_cell_A": 1.9, "guest_to_neighbours_A": {"Rh": [1.94, 1.94, 1.94, 1.94, 1.94, 1.94]}, "guest_Voronoi_volume_A3": 7.3, "largest_move_of_the_host_A": 0.04, "guest_Bader_charge_e": -0.1}}, {"form": "interstitial", "r²SCAN": {"nearest_site_of_the_clean_cell_A": 1.64, "guest_to_neighbours_A": {"Rh": [1.74, 1.74, 1.74, 1.74]}, "guest_Voronoi_volume_A3": 8.3, "largest_move_of_the_host_A": 0.1, "guest_Bader_charge_e": -0.18, "above_the_lowest_eV": 0.24}}], "at_the_interface": [{"form": "interstitial, on the plane", "such_places_per_nm2": 2.67, "r²SCAN": {"nearest_site_of_the_clean_cell_A": 1.76, "guest_to_neighbours_A": {"Rh": [1.81, 1.96], "Ta": [2.09, 2.1, 2.1]}, "guest_Voronoi_volume_A3": 8.9, "largest_move_of_the_host_A": 0.06, "guest_Bader_charge_e": -0.35, "segregation_energy_eV": -0.15}}, {"form": "interstitial, on the plane", "such_places_per_nm2": 2.67, "r²SCAN": {"nearest_site_of_the_clean_cell_A": 1.67, "guest_to_neighbours_A": {"Rh": [1.79, 2.11, 2.12], "Ta": [2.08, 2.08, 2.14]}, "guest_Voronoi_volume_A3": 9.0, "largest_move_of_the_host_A": 0.11, "guest_Bader_charge_e": -0.35, "segregation_energy_eV": -0.15}}, {"form": "interstitial, on the plane", "such_places_per_nm2": 2.67, "r²SCAN": {"nearest_site_of_the_clean_cell_A": 1.78, "guest_to_neighbours_A": {"Rh": [1.85, 1.88], "Ta": [2.04, 2.06, 2.08]}, "guest_Voronoi_volume_A3": 8.7, "largest_move_of_the_host_A": 0.08, "guest_Bader_charge_e": -0.39, "segregation_energy_eV": -0.13}}, {"form": "interstitial, 2.3 Å from the plane", "such_places_per_nm2": 2.67, "r²SCAN": {"nearest_site_of_the_clean_cell_A": 1.88, "guest_to_neighbours_A": {"Rh": [1.91, 1.91, 1.95, 2.0, 2.01, 2.02]}, "guest_Voronoi_volume_A3": 7.6, "largest_move_of_the_host_A": 0.06, "guest_Bader_charge_e": -0.12, "segregation_energy_eV": -0.12}}, {"form": "interstitial, 2.4 Å from the plane", "such_places_per_nm2": 2.67, "r²SCAN": {"nearest_site_of_the_clean_cell_A": 1.78, "guest_to_neighbours_A": {"Rh": [1.83, 1.88, 1.96, 2.01, 2.03, 2.06]}, "guest_Voronoi_volume_A3": 7.5, "largest_move_of_the_host_A": 0.05, "guest_Bader_charge_e": -0.11, "segregation_energy_eV": -0.09}}, {"form": "interstitial, 2.3 Å from the plane", "such_places_per_nm2": 2.67, "r²SCAN": {"nearest_site_of_the_clean_cell_A": 1.86, "guest_to_neighbours_A": {"Rh": [1.89, 1.91, 1.92, 2.0, 2.01, 2.03]}, "guest_Voronoi_volume_A3": 7.5, "largest_move_of_the_host_A": 0.06, "guest_Bader_charge_e": -0.12, "segregation_energy_eV": -0.07}}], "lowest_form": {"segregation_energy_eV": {"r²SCAN": -0.15, "PBEsol": -0.12, "RPBE": -0.11}, "agreement": "The methods agree on the sign. In r²SCAN, PBEsol and RPBE the interface binds the guest. They span 0.04 eV, or 27% of the largest."}, "cohesion": {"method": "The cell is parted between its two materials by 13 Å of vacuum, with a dipole correction, and relaxed. The change in the work of separation is the guest's energy on the faces less that in its lowest form at the interface (Rice and Wang's measure), so a positive one strengthens it and a negative one embrittles it. This is ideal brittle parting, with no plasticity, and it matters only as far as the guest gathers there. r²SCAN relaxed 4 of the potential's forms on the faces. The two materials stay joined at the cell's second interface.", "lab_check": "This sort missed its lab check, of the sign of a guest's effect on adhesion. With the guest in the lowest form that counted on either face, r²SCAN (in some cases r²SCAN+rVV10) had the right sign in 12 of 13 cases where it lowers a measured adhesion, and in 6 of 11 where it raises one (3 of 11 before we found values on oxides' faces unsound, and stopped counting them). With the guest kept on the wire's face those were 9 of 13 and 9 of 11. Most of the measurements are loose, and a bare face can be far more reactive than a real one.", "doubts": ["Some of these results are doubtful; see the notes after them."], "with_the_guest_on_the_face_of_the_wire": {"form": "added, 1.0 Å beyond the outermost plane of the face of Rh", "r²SCAN": {"guest_to_neighbours_A": {"Rh": [1.84, 1.85, 1.85]}, "largest_move_of_the_host_A": 0.05, "guest_Bader_charge_e": -0.2, "change_in_work_function_eV": 0.03, "segregation_energy_eV": -0.86}, "change_in_work_of_separation_eV_per_guest": {"r²SCAN": -0.71, "PBEsol": -0.68, "RPBE": -0.64}, "at_this_coverage": {"r²SCAN": {"J_m2": -0.15, "percent_of_the_clean_work": -2.8}}, "agreement": "The methods agree on the sign. In r²SCAN, PBEsol and RPBE it lowers the work of this parting, which isn't the easiest. They span 0.07 eV, or 10% of the largest."}, "with_the_guest_on_the_face_of_the_other_material": {"form": "added, 1.1 Å beyond the outermost plane of the face of Ta", "r²SCAN": {"guest_to_neighbours_A": {"Ta": [2.01, 2.05, 2.05]}, "largest_move_of_the_host_A": 0.06, "guest_Bader_charge_e": -0.61, "change_in_work_function_eV": -0.05, "segregation_energy_eV": -1.35}, "change_in_work_of_separation_eV_per_guest": {"r²SCAN": -1.2, "PBEsol": -1.03, "RPBE": -1.11}, "at_this_coverage": {"r²SCAN": {"J_m2": -0.26, "percent_of_the_clean_work": -4.7}}, "agreement": "The methods agree on the sign. In r²SCAN, PBEsol and RPBE it lowers the work of separation of the interface. They span 0.17 eV, or 14% of the largest."}, "notes_on_the_results": {"doubts": ["In r²SCAN, on the faces, the cell without the guest is magnetic, which may be an artefact.", "The clean Rh parts more easily within itself, so this isn't where the joint would break, and its own atoms may also gain by staying on the other face."]}}, "structure": {"about": "The lowest form at the interface, relaxed in r²SCAN, in Å, from the guest outwards. The interface is normal to z.", "cell": [[-4.031, 6.982, 0.0], [-6.718, -6.982, 0.0], [-1.686, 0.512, 24.852]], "atoms": "H 0.00 0.00 0.00; Rh 1.26 -0.31 -1.26; Rh -1.43 -0.44 -1.27; Ta -1.76 0.28 1.10; Ta 1.27 -1.25 1.11; Ta 0.79 1.59 1.12; Rh -0.21 2.01 -1.13; Rh -0.03 -2.74 -1.13; Ta -1.20 -2.55 1.09; Rh 2.54 1.91 -1.16; Rh -0.12 0.42 -3.44; Ta -0.23 -0.49 3.47; Rh -2.85 1.91 -1.17; Ta 3.65 0.28 1.08; Rh 2.57 -2.66 -1.14; Ta -2.22 3.01 1.08; Rh -2.80 -2.66 -1.14; Rh 1.24 -1.91 -3.43; Rh 3.97 -0.44 -1.25; Ta 2.20 0.91 3.46; Rh -1.44 -1.96 -3.44; Ta -0.74 2.30 3.48; Rh -4.13 -0.29 -1.20; Rh 2.60 0.38 -3.44; Rh -2.77 0.38 -3.44; Ta -4.13 -1.24 1.09; Ta 3.16 3.02 1.08; Rh 1.22 2.72 -3.39; Ta 0.14 4.43 1.09; Rh 1.31 4.25 -1.14; Rh -1.48 2.74 -3.42; Ta -2.65 -1.89 3.46; Ta 0.30 -3.27 3.46; Ta -3.18 0.91 3.47; Ta 2.73 -1.89 3.46; Ta 1.65 3.71 3.45; Rh -1.55 -5.00 -1.11; Rh -0.13 -4.26 -3.40; Ta -0.56 -5.40 1.12; Rh -0.11 -1.16 -5.61; Rh 3.90 2.74 -3.42; Rh 1.24 1.17 -5.61; Rh -1.46 1.18 -5.62; Ta 1.25 -1.18 5.81; Ta -1.69 0.21 5.82; Ta 0.73 1.62 5.81; Rh -0.09 5.02 -3.44; Ta -2.09 -4.67 3.48; Rh 2.58 -1.16 -5.61; Rh 5.26 0.41 -3.42; Rh -2.79 -1.16 -5.61; Ta -1.18 -2.58 5.79; Rh -0.11 3.49 -5.61; Rh 2.58 5.07 -3.42; Rh 1.22 -3.48 -5.61; Rh -1.46 -3.49 -5.61; Ta 3.68 0.21 5.82; Ta -2.22 3.00 5.81; Rh 3.92 1.18 -5.62; Rh 2.57 3.50 -5.60; Ta -4.13 -1.18 5.80; Ta 3.15 3.00 5.81; Ta 0.17 4.40 5.79; Ta 1.11 6.50 3.45; Rh 1.23 -0.38 -7.80; Ta -0.62 -5.37 5.81; Rh -1.46 -0.38 -7.80; Rh -0.11 1.95 -7.80; Rh -0.11 -5.81 -5.61; Rh 1.24 5.83 -5.61; Ta -0.19 -0.55 8.18; Rh -0.11 -2.71 -7.80; Rh 2.58 1.95 -7.80; Rh -2.80 1.95 -7.81; Ta 2.21 0.97 8.17; Ta -0.71 2.28 8.18; Rh 2.57 -2.71 -7.80; Rh -2.80 -2.71 -7.80; Rh 3.92 -0.38 -7.80; Ta 2.67 -1.85 8.15; Ta -2.70 -1.85 8.15; Ta -3.16 0.97 8.17; Ta 0.30 -3.29 8.18; Rh -4.14 -0.38 -7.80; Rh 1.23 4.27 -7.79; Ta 1.65 3.69 8.18; Rh -1.45 -5.03 -7.81; Ta -2.05 -4.70 8.18; Rh -0.12 0.39 -9.99; Rh 1.23 -1.94 -9.99; Rh -1.46 -1.94 -9.99; Rh 2.57 0.39 -9.99; Rh -2.81 0.39 -9.99; Rh 1.23 2.73 -9.99; Rh -1.45 2.72 -9.99; Ta 1.16 6.43 8.18; Rh -0.50 0.19 10.50; Rh 0.93 -2.16 10.42; Rh 2.22 0.04 10.47; Rh 0.89 2.41 10.41; Rh -1.70 -2.24 10.37; Rh -1.88 2.48 10.40; Rh -0.11 -4.25 -9.99; Rh 3.92 -1.94 -9.99; Rh -3.15 0.04 10.47; Rh 3.92 2.72 -10.00; Rh 5.26 0.39 -9.99; Rh -0.45 -4.58 10.41; Rh -0.36 4.75 10.37; Rh 2.57 5.04 -9.99; Rh -4.44 -2.16 10.42; Rh -3.22 -4.50 10.40; Rh -5.87 0.19 10.50; Rh -0.11 -1.18 -12.17; Rh 1.21 1.19 -12.16; Rh -1.46 1.14 -12.18; Rh 2.55 -1.15 -12.16; Rh -2.83 -1.15 -12.16; Rh -0.10 3.50 -12.20; Rh 1.26 -3.51 -12.18; Rh -1.44 -3.48 -12.20; Rh 3.91 1.14 -12.18; Rh 2.60 3.47 -12.18; Rh 5.27 -1.18 -12.17; Rh -0.13 -5.79 -12.16"}, "run_times": ["relaxations with the learned potential PET-MAD, which propose the guest's sites, 3 runs (108 to 124 atoms): 84 to 280 s each on 16 vCPUs (AMD EPYC).", "r²SCAN relaxation, 21 runs (108 to 125 atoms): 135 to 961 s each on 8 vCPUs (AMD EPYC).", "r²SCAN single point, with a search for lower electronic states, in the DFT code, 11 runs (108 to 125 atoms): 35 to 133 s each on one H200.", "r²SCAN single point, with a search for lower electronic states, in the DFT code (109 atoms): 37 s on one H100.", "PBEsol stresses of the perfect crystal, for its lattice, in the DFT code (1 atoms): 6 s on 16 vCPUs (AMD EPYC).", "PBEsol single point, with a search for lower electronic states, in the DFT code, 2 runs (108 to 109 atoms): 25 to 26 s each on one H100.", "RPBE stresses of the perfect crystal, for its lattice, in the DFT code (1 atoms): 5 s on 16 vCPUs (AMD EPYC).", "RPBE single point, with a search for lower electronic states, in the DFT code, 7 runs (108 to 125 atoms): 22 to 50 s each on one H200.", "r²SCAN single point, with a search for lower electronic states, in the DFT code (124 atoms): 1,102 s on 16 vCPUs (AMD EPYC).", "PBEsol single point, with a search for lower electronic states, in the DFT code, 5 runs (124 to 125 atoms): 27 to 41 s each on one H200.", "r²SCAN relaxation, 6 runs (124 to 125 atoms): 15 to 23 s each on one H200."]}